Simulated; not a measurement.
{"formula": "KV5Te8", "space_group": "C2/m", "property": "orbital make-up of the electronic states", "method": {"name": "r²SCAN+rVV10, with Löwdin's projections of the states", "program": "our DFT code", "known_error": "In our tests on 61 crystals, our DFT code and VASP agreed within 0.05 eV on a centre and 1 point on a share nine times in ten, but another choice of orbitals often changes a share by 10 to 60% of itself, and typically moves a centre by 0.1 eV, or by 0.3 for an early metal's d and 0.7 for a metal's p."}, "notes": ["Our DFT code projects the states on free atoms' orbitals, made orthogonal by Löwdin's method, and our own script averages over energy, so counts and shares are approximate.", "A shell's centre is the mean energy of the middle 80% of its filled states, over all its element's atoms, and its marks are the means around their 10% and 90% points. Its count includes its share of the bonds, so a formally empty shell has one too.", "Energies are from the Fermi level, and states are counted down to −17 eV. A shell may have gaps between its marks, so its centre is a mean and needn't be a level. Weight in a distant band can pull a mark far out, and the centre too.", "Densities of states are of both spins, and are converged to about 5%, except beside narrow peaks and in dips. Those at the Fermi level are averaged over about 0.1 eV, so beside a steep edge they take in its tail.", "The empty d shell of K isn't projected on, though those of Ca, Sr and Ba are. So the other atoms' figures take in part of that weight, and can read up to about a fifth higher than they would beside one of those three.", "The rest of the states lies in shells that aren't named, such as most elements' outer s, or in no orbital, as between the atoms. Most metals' empty p shells aren't projected on, so their neighbours' counts and shares take in part of that weight.", "These states are calculated without spin–orbit coupling, which would split Te 5p.", "The remaining notes are on the crystal's structure and ground state.", "r²SCAN+rVV10 can give a metal moments that are too large, or that the real one lacks, and can choose the wrong order.", "r²SCAN's large moments on V made several metals' volumes over 5% too large in our tests."], "values": {"filled_shells": {"K 3p": {"electrons_per_atom": 6.0, "centre_eV": -14.96, "lower_mark_eV": -15.1, "upper_mark_eV": -14.9}, "V 3d": {"electrons_per_atom": 3.8, "centre_eV": -1.73, "lower_mark_eV": -4.1, "upper_mark_eV": -0.5}, "Te 5s": {"electrons_per_atom": 1.8, "centre_eV": -11.35, "lower_mark_eV": -12.2, "upper_mark_eV": -9.1}, "Te 5p": {"electrons_per_atom": 4.5, "centre_eV": -3.0, "lower_mark_eV": -4.9, "upper_mark_eV": -1.2}}, "states_at_the_fermi_level_per_eV_per_atom": 0.38, "mean_states_per_eV_per_atom_in_ranges_from_the_fermi_level": {"−1.5 to 0 eV": 0.69, "−0.3 to 0 eV": 0.25, "0 to 0.3 eV": 0.65, "0 to 1.5 eV": 0.48}, "shares_at_the_fermi_level_percent": {"V 3d": 76, "Te 5p": 20, "Te 5s": 1, "the rest": 3}, "states_at_the_fermi_level_per_eV_per_atom_of_its_element": {"V 3d": 0.81, "Te 5s": 0.006, "Te 5p": 0.13}}, "structure": {"cell": {"a": 19.941, "b": 3.936, "c": 9.685, "beta": 103.83}, "sites": [["K", "2a", 0, 0, 0], ["V", "2d", 0, 0.5, 0.5], ["V", "4i", 0.1516, 0, 0.4968], ["V", "4i", 0.2052, 0, 0.8322], ["Te", "4i", 0.0693, 0, 0.6769], ["Te", "4i", 0.2595, 0, 0.3479], ["Te", "4i", 0.3352, 0, 0.0057], ["Te", "4i", 0.4123, 0, 0.6798]], "relaxed_in": "r²SCAN+rVV10", "starting_structure": "a calculated one, made by putting other elements into a structure from the Materials Project or the Crystallography Open Database and relaxing it with the learned potential PET-OMat"}, "ground_state": {"method": "r²SCAN+rVV10", "program": "our DFT code", "energy_above_hull_meV_per_atom": 9, "magnetic_order": "ferromagnetic"}, "notes_on_the_results": {"notes": ["Within 1.5 eV of the Fermi level the density of states, per eV and atom and averaged over about 0.1 eV, is highest (1.06) at −0.90 eV. Within 1.5 eV of the Fermi level it is lowest (0.23) at −0.15 eV."]}, "run_times": {"this_property": ["Our DFT code, r²SCAN+rVV10 single point with density of states (14 atoms, 324 k-points, 2,023-point k-mesh for the density of states, spin-polarised): 6.1 min on 16 vCPUs (Intel Xeon)."]}}